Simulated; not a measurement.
{"formula": "BaZnTi2O6", "space_group": "C2/c", "property": "dielectric response", "method": {"name": "r²SCAN perturbation theory, at 0 K", "program": "dft", "known_error": "In our tests against measurements, in r²SCAN, electronic permittivities under 5, in transition metals' compounds, were typically 10% off (4 crystals), and static ones under 20 were 4% off (85, mostly measured at room temperature)."}, "notes": ["The indices and the reflectance, at normal incidence, hold well below the gap and above the vibrations, and the polarisability is by Clausius and Mossotti's relation. A single permittivity is a mean over directions, and the single index and the reflectance follow from the mean electronic permittivity. The principal indices are listed lowest first, and the birefringence is their spread.", "Tensors have x along a and y in the plane of a and b, and a Born tensor is that of the atom at its site's listed position, with a row for each direction of the field. An element's sites are numbered in the structure's order.", "The listed frequencies are harmonic, at Γ and transverse, with each degenerate set given once. Stability away from Γ wasn't calculated.", "The remaining notes are on the crystal's structure and ground state.", "In a wide-gap oxide of Ti, V, Nb, Ta, Mo or W, the gap in r²SCAN is typically 0 to 15% below the measured edge of absorption, by our tests."], "caution": "Some of these results are doubtful; see the notes after them.", "values": {"static_permittivity": 13.8, "electronic_permittivity": 3.77, "ionic_permittivity": 9.98, "refractive_index": 1.94, "principal_refractive_indices": [1.907, 1.934, 1.986], "birefringence": 0.079, "reflectance_below_the_gap": 0.103, "electronic_polarisability_Å3_per_formula_unit": 17.7, "static_permittivity_tensor": [[19.0, 0, 5.2], [0, 9.61, 0], [5.2, 0, 12.6]], "electronic_permittivity_tensor": [[3.71, 0, 0.13], [0, 3.74, 0], [0.13, 0, 3.87]], "born_charges_e": [{"site": "Ba", "mean": 2.88, "tensor": [[2.43, 0, 0.09], [0, 3.19, 0], [0.04, 0, 3.01]]}, {"site": "Zn", "mean": 2.28, "tensor": [[2.22, 0, 0], [0, 2.45, 0], [0.2, 0, 2.18]]}, {"site": "Ti", "mean": 4.26, "tensor": [[4.49, 0.07, 0.37], [-0.53, 3.84, 0.24], [0.27, -0.14, 4.46]]}, {"site": "O1", "mean": -2.04, "tensor": [[-1.17, -0.63, -0.13], [-0.39, -3.21, -0.85], [-0.08, -0.94, -1.73]]}, {"site": "O2", "mean": -2.39, "tensor": [[-2.19, 0.31, 0.6], [0.47, -1.76, -1.43], [0.72, -1.54, -3.21]]}, {"site": "O3", "mean": -2.42, "tensor": [[-3.45, 0.25, -0.89], [0.45, -1.7, 0.19], [-1.04, 0.19, -2.12]]}], "infrared_active_frequencies_cm-1": [55, 92, 112, 139, 150, 161, 177, 208, 258, 259, 269, 287, 313, 354, 367, 374, 397, 406, 420, 422, 478, 553, 633, 648, 796, 799, 823], "permittivity_that_each_adds": [2.75, 0.1, 0.32, 0.02, 0.58, 1.74, 0.16, 0.72, 0.0, 0.01, 0.0, 0.32, 0.11, 0.16, 0.25, 0.08, 0.09, 0.22, 0.24, 0.01, 0.01, 0.84, 0.66, 0.4, 0.04, 0.1, 0.05], "other_optical_frequencies_cm-1": [9, 91, 95, 97, 125, 141, 175, 193, 195, 219, 220, 245, 253, 261, 299, 313, 341, 350, 382, 413, 421, 423, 475, 477, 623, 624, 684, 708, 805, 861], "highest_polar_longitudinal_frequency_cm-1": 891}, "structure": {"cell": {"a": 9.165, "b": 11.567, "c": 6.374, "beta": 114.13}, "sites": [["Ba", "4e", 0, 0.1096, 0.25], ["Zn", "4e", 0, 0.7934, 0.25], ["Ti", "8f", 0.1414, 0.4229, 0.1614], ["O", "8f", 0.0849, 0.2821, 0.0435], ["O", "8f", 0.12, 0.4609, 0.4462], ["O", "8f", 0.1427, 0.0881, 0.7056]], "relaxed_in": "r²SCAN", "starting_structure": "a calculated one from the Alexandria database"}, "ground_state": {"method": "r²SCAN", "program": "dft", "energy_above_hull_meV_per_atom": 78, "magnetic_order": "none"}, "notes_on_the_results": {"notes": ["Of the 9.98 that the ions add to the mean permittivity, 2.75 comes from the vibration at 55 cm⁻¹ (kinetic energy 60% Ba, 19% Zn and 15% O), 1.74 from that at 161 cm⁻¹ (41% Zn, 39% O and 15% Ba) and 0.84 from that at 553 cm⁻¹ (75% O and 24% Ti). The polar vibrations' mean frequency, weighted by what each adds and taken over inverse squares, is 95 cm⁻¹.", "The lowest optical vibration's kinetic energy is 86% Ba and 11% O, and the highest one's 84% O and 16% Ti.", "The lowest frequency is too near zero to tell whether the crystal would distort, since for such a vibration a real one under 20 cm⁻¹ can't be told from an imaginary one.", "The structure's symmetry forbids piezoelectricity."]}, "run_times": {"this_property": ["r²SCAN DFPT Γ-point phonons, permittivity and Born charges with their ground state (20 atoms, 36 k-points, further k-points of its own for the field's response): 55 s on 16 vCPUs (Intel Xeon)."]}}